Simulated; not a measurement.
{"formula": "BiTeSe4", "space_group": "P2/m", "property": "Bader charges", "method": {"name": "r²SCAN+rVV10, with Bader's analysis of the density", "program": "our DFT code", "known_error": "In our tests on over 100 crystals, our DFT code's and VASP's mean charges of an element differed by 0.01 e in the median, and by about 0.3 e at most, in perchlorates, where our DFT code's match a calculation with all the electrons."}, "notes": ["A Bader charge is not an oxidation state: in a salt it's usually smaller, and in an alloy it also counts how the atoms share the space.", "Our own script averages the atoms' charges, and gives any maximum of the density on a bond between two like atoms of a non-metal or metalloid to those atoms.", "Electrons between the atoms, as in an electride, count as an atom's unless the density has a maximum there.", "The values leave out spin–orbit coupling."], "structure": {"cell": {"a": 6.545, "b": 3.935, "c": 6.879, "beta": 110.63}, "sites": [["Bi", "1a", 0, 0, 0], ["Te", "1f", 0, 0.5, 0.5], ["Se", "2m", 0.2764, 0, 0.749], ["Se", "2n", 0.2802, 0.5, 0.2722]], "relaxed_in": "r²SCAN+rVV10", "starting_structure": "a calculated one from the Alexandria database"}, "values": {"mean_charges_e": {"Bi": 1.09, "Te": 0.87, "Se": -0.49}, "mean_basin_volumes_Å3": {"Bi": 22.6, "Te": 22.0, "Se": 30.3}}, "ground_state": {"method": "r²SCAN+rVV10", "program": "our DFT code", "energy_above_hull_meV_per_atom": 96, "magnetic_order": "none"}, "run_times": {"this_property": ["Our DFT code, r²SCAN+rVV10 single point with Bader charges (6 atoms, 560 k-points): 9 s on 16 vCPUs (AMD EPYC)."]}}